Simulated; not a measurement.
{"formula": "CuCd(SeO3)2", "space_group": "P2_1/c", "property": "relaxed structure and formation energy", "method": {"name": "r²SCAN", "program": "dft", "known_error": "On oxides and halides in our tests, it missed measured formation enthalpies by 0.07 eV per atom and volumes by 1% on average. Its competing phases and elements may have used any of our builds. Put on one zero, their energies agreed within 0.13 meV per atom in nine of ten, but about one magnetic run in fifty ended in another state."}, "notes": ["A learned potential took the relaxation's first steps, and DFT finished it. No distortion of lower symmetry was looked for, except any that an order of spins or orbitals brings, so the crystal may be unstable against one.", "The hull is built from a list of measured and predicted phases of these elements, in the same method. Most of those were relaxed by a learned potential and then loosely by DFT, which in a few left the potential's cell as it was.", "In our tests the cohesive energies of 22 transition metals missed by 0.4 eV per atom on average, and a compound carries its elements' errors in proportion.", "A label such as Se1 counts that element's sites, in the structure's order.", "The formation energy is relative to fcc Cu, hcp Cd, trigonal Se and O₂ molecules.", "Our list of phases has no other structure of this formula, so none was compared.", "r²SCAN binds monovalent Cu in oxides too weakly against divalent Cu and the metal, by about 0.1 eV for each Cu atom in our test against measurement. So it makes Cu₂O unstable against CuO and Cu, though the real one is stable.", "Its gap is called direct or indirect in the zone of the magnetic cell, which is twice as large as the crystal's primitive cell and folds its bands.", "r²SCAN can choose the wrong magnetic order, or give one to a crystal that really has none."], "caution": "Some of these results are doubtful; see the notes after them.", "structure": {"cell": {"a": 7.495, "b": 10.497, "c": 7.285, "beta": 93.77}, "sites": [["Cu", "4e", 0.1842, 0.0837, 0.4755], ["Cd", "4e", 0.241, 0.0466, 0.0173], ["Se", "4e", 0.0657, 0.7217, 0.7471], ["Se", "4e", 0.4437, 0.6044, 0.1962], ["O", "4e", 0.0417, 0.6244, 0.9314], ["O", "4e", 0.0422, 0.6135, 0.5718], ["O", "4e", 0.141, 0.2063, 0.2726], ["O", "4e", 0.2842, 0.0134, 0.7101], ["O", "4e", 0.3678, 0.012, 0.3315], ["O", "4e", 0.4797, 0.633, 0.4236]], "relaxed_in": "r²SCAN", "before_relaxation": {"source": "a measured one from the Crystallography Open Database", "space_group": "P2_1/c", "cell": {"a": 7.515, "b": 10.394, "c": 7.257, "beta": 94.4}, "sites": [["Cu", "4e", 0.1835, 0.0819, 0.4769], ["Cd", "4e", 0.2396, 0.0497, 0.0134], ["Se", "4e", 0.0676, 0.7201, 0.7462], ["Se", "4e", 0.4468, 0.6071, 0.1975], ["O", "4e", 0.0433, 0.6198, 0.9278], ["O", "4e", 0.0477, 0.6139, 0.5687], ["O", "4e", 0.139, 0.2109, 0.2787], ["O", "4e", 0.2882, 0.011, 0.7123], ["O", "4e", 0.3685, 0.0144, 0.3305], ["O", "4e", 0.4866, 0.6382, 0.424]]}}, "values": {"formation_energy_eV_per_atom": -0.96, "energy_above_hull_meV_per_atom": 0, "cohesive_energy_eV_per_atom": 3.67, "band_gap_eV": 1.74, "gap_is_direct": true, "least_direct_gap_eV": 1.74, "density_g_per_cm3": 4.99, "volume_Å3_per_atom": 14.3, "magnetic_order": "antiferromagnetic", "kind_of_order_is_decided_in_this_method": true, "net_moment_μB_per_formula_unit": 0.0, "dimensions_of_bonding": 3, "is_polar": false, "nearest_neighbours_Å": {"Se–O": 1.69, "Cu–O": 1.91, "Cd–O": 2.29}, "neighbours": {"Cu": "5 O (4 at 1.91 to 1.97 and 1 at 2.44 Å)", "Cd": "7 O at 2.29 to 2.72 Å [1 more O at 3.21 Å]", "Se1 and Se2": "3 O at 1.69 to 1.74 Å [SeO₃ trigonal pyramid]", "O1": "1 Se at 1.71 Å and 2 Cu at 1.91 and 2.44 Å", "O2": "1 Se at 1.71 Å and 2 Cd at 2.29 and 2.30 Å", "O3 and O5": "1 Se at 1.72 to 1.74 Å, 1 Cu at 1.94 to 1.97 Å (Se–O–Cu 117°) and 1 Cd at 2.45 to 2.65 Å", "O4": "1 Se at 1.73 Å, 1 Cu at 1.96 Å (Se–O–Cu 116°) and 1 Cd at 2.31 Å", "O6": "1 Se at 1.69 Å and 2 Cd at 2.30 and 2.72 Å"}, "shortest_distances_of_other_pairs_Å": {"Cu–Cu": 3.31, "Cu–Cd": 3.41, "Cd–Cd": 3.74}, "lowest_mixture_of_other_formulas": [{"formula": "CdSeO3", "space_group": "Pnma", "share_of_atoms": 0.5, "formation_energy_eV_per_atom": -1.119, "structure_is_from": "the Materials Project"}, {"formula": "CuSeO3", "space_group": "Pbca", "share_of_atoms": 0.5, "formation_energy_eV_per_atom": -0.789, "structure_is_from": "the Materials Project"}], "energy_above_that_mixture_meV_per_atom": -6}, "measured": ["Measured at an unlisted temperature: a = 7.515 Å, b = 10.394 Å, c = 7.257 Å and β = 94.40° (Cao et al., Dalton Transactions, 2015; COD 7035127). The relaxed volume is 1.2% larger. In the measured cell, the relaxed fractional coordinates put every atom within 0.08 Å of its measured place.", "Measured: volume 14.13 Å³/atom (293 K, diffraction)."], "notes_on_the_results": {"notes": ["Through its 5 O, Cu shares edges with 1 Cu and 1 Cd, and corners with 1 Cd and 5 Se. Through its 7 O, Cd shares edges with 1 Cu, 2 Cd and 2 Se, and corners with 1 Cu and 3 Se. Through its 3 O, Se1 shares corners with 3 Cu and 3 Cd. Through its 3 O, Se2 shares edges with 2 Cd, and corners with 2 Cu.", "The relaxed crystal is itself among the listed phases, one from the Materials Project, and the Materials Project or the COD lists a sample in its space group.", "Without a U, the gap in r²SCAN of a compound with moments on an open d shell can be several times too narrow."]}, "run_times": {"relaxation_and_ground_state": ["The learned potential PET-MAD, first guess at the structure, which DFT may not use (40 atoms): 17 s on 4 vCPUs (AMD EPYC).", "r²SCAN single point, 19 runs (spin-polarised): from 9 s (40 atoms, 12 k-points, light settings) to 96 s (40 atoms, 84 k-points) on 16 vCPUs, summing to 8.2 min.", "r²SCAN single point (40 atoms, 12 k-points, light settings): 58 s on 4 vCPUs (Intel Xeon).", "r²SCAN relaxation (40 atoms, 24 k-points, spin-polarised, 7 steps): 67 s on 16 vCPUs (Intel Xeon).", "r²SCAN single point with band energies, 2 runs (80 atoms, 42 k-points, spin-polarised): 85 s (bands at 5 k-points) and 4.2 min (bands at 35 k-points) on 16 vCPUs.", "Together these used 4.1 vCPU-hours."]}}